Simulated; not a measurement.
{"formula": "CdInPSe", "space_group": "R3m", "property": "point defect", "of": {"defect": "F on Se's site"}, "method": {"name": "r²SCAN+rVV10 supercell at one k-point, searched from several starting structures in PBEsol, corrected for its size, and set against HSE06's band edges", "program": "VASP 6.6.1, with our DFT code for the band edges and the permittivity, and pydefect 0.10.1 for the correction"}, "notes": ["Charges from +1 to −1 were calculated, in a supercell of 48 atoms whose images lie 11.2 Å apart. There, at one mean-value k-point, away from Γ, VASP relaxed 13 defect structures with PBEsol, and then, with r²SCAN+rVV10, the best at each charge that the defect held. A relaxation stops, often at its first step in the second functional, once it is predicted to gain under 4 meV more in the first or 8 meV in the second, and that gain is counted. One that runs out of steps may have up to 50 meV left. The size correction (after Kumagai and Oba) uses a static permittivity of 11.3 to 11.4 by axis.", "F₂ is taken as no richer than at 1000 K and 1 bar, and all else is at 0 K."], "caution": "Some of these results are doubtful; see the notes after them.", "values": {"host_band_gap_eV": 1.36, "stable_charges": [1, -1], "further_charges_may_be_stable": true, "transition_levels": [{"charges": "+1/-1", "above_valence_band_eV": 1.35, "below_conduction_band_eV": 0.01}], "formation_energy_with_fermi_level_at_valence_band_top_eV": {"+1": 0.01, "-1": 2.7}, "formation_energy_with_fermi_level_in_mid_gap_eV": 0.69, "growth_for_these_energies": {"favours_the_defect": "most", "chemical_potentials_from_elements_at_0_K_eV": {"F": -3.79, "Se": -1.45}, "in_equilibrium_with": ["the phases into which the crystal would decompose, in its place", "elemental Cd", "solid CdSe from the Materials Project", "solid CdF₂ from the Materials Project"]}}, "structure": {"cell": {"a": 4.211, "c": 20.953}, "sites": [["Cd", "3a", 0, 0, 0], ["In", "3a", 0, 0, 0.4903], ["P", "3a", 0, 0, 0.1207], ["Se", "3a", 0, 0, 0.6165]], "relaxed_in": "r²SCAN+rVV10", "starting_structure": "a calculated one, made by putting other elements into a structure from the Materials Project or the Crystallography Open Database and relaxing it with the learned potential PET-OMat"}, "ground_state": {"method": "r²SCAN+rVV10", "program": "our DFT code", "energy_above_hull_meV_per_atom": 18, "magnetic_order": "none"}, "notes_on_the_results": {"notes": ["Aligned by the mean electrostatic potential, HSE06's valence-band top lies 0.24 eV below r²SCAN+rVV10's, and its conduction-band bottom 0.16 eV above r²SCAN+rVV10's, whose gap is 0.96 eV with the supercell's settings. Unless it is said below, a deep level stays put while those edges move, so its depth changes by that edge's shift.", "The level (+1/−1) takes more than one electron at once, but there the charge 0 lies 0.00 eV higher by a hydrogen-like estimate, so near that a negative U isn't shown.", "At a charge of +1, it has 1 In at 2.27 Å and 2 Cd at 2.45 to 2.51 Å, where Se had 1 In at 2.64 Å and 3 Cd at 2.65 Å (of which 1 Cd is now 3.52 Å away), and lies 0.5 Å off the site. At a charge of −1, it has 1 In at 2.14 Å and 2 Cd at 2.30 to 2.67 Å, where Se had 1 In at 2.64 Å and 3 Cd at 2.65 Å (of which 1 Cd is now 3.14 Å away), and lies 1.2 Å off the site, and 2 Cd atoms have moved 0.7 to 0.8 Å towards the defect's site.", "These energies put the crystal 18 meV per atom above its competing phases of other formulas, which is within the functional's error, so it is taken as level with them, which narrows the chemical potentials' range or fixes them.", "The level (+1/−1) lies so near the conduction-band bottom that the charge −1 may not be stable. Only the nearest neighbours are listed, so longer bonds may be left out.", "The remaining notes are on the crystal's structure and ground state.", "At its size, the gap in r²SCAN+rVV10 is typically 20 to 40% too narrow, by our tests, and can be under half the real one."], "on_the_method": {"known_error": "Twenty donors' levels were 0.15 eV from measured ones on average, but the seven deeper than 0.1 eV were 0.4 off and the worst 1.4; formation energies were 0.5 eV off for Schottky and Frenkel pairs, nearly all in halides, and a like calculation of neutral oxygen vacancies was 0.8 eV off."}}, "run_times": {"this_property": ["Our DFT code, r²SCAN single point, 2 runs (4 atoms): 6 s (108 k-points) and 8 s (392 k-points) on 4 vCPUs (AMD EPYC).", "Our DFT code, r²SCAN single point with band energies, 5 runs (4 atoms): from 7 s (242 k-points, bands at 12 k-points) to 17 s (242 k-points, bands at 150 k-points) on 4 vCPUs (AMD EPYC), summing to 50 s.", "Our DFT code, HSE06 single point with band energies (4 atoms, 196 k-points, bands at 1 k-point): 36 s on 16 vCPUs (AMD EPYC).", "Our DFT code, r²SCAN DFPT Γ-point phonons, permittivity and Born charges with their ground state (4 atoms, 242 k-points, 1,323-point k-mesh for the density and further k-points of its own for the field's response): 41 s on 16 vCPUs (AMD EPYC).", "pydefect, finite-size charge corrections, 14 runs: 2 to 4 s each on 4 vCPUs (AMD EPYC), summing to 38 s.", "Its runs, timed or not, include those on the perfect crystal, and any on an element, but not those behind its hull of competing phases."]}}